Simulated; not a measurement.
{"subject": "A step of wet etching: the Si–C bond of Si(OSiH₃)₃–CH₃, attacked in water by HF with H₃O⁺, with 3 further water molecules", "context": "The cluster is a free molecule that stands for one site of a low-k organosilicate, with no lattice to hold it. The etchant is met in acidified HF. Clusters and etchants are crossed systematically, so this needn't be a workable etch, and one step's rate isn't a film's etch rate.", "cluster_smiles": "[SiH3]O[Si:1](O[SiH3])(O[SiH3])[CH3:2]", "etchant_smiles": "[FH:3].[OH3+]", "numbered_atoms": "1 is the centre, 2 leaves it, and 3 or an atom like it attacks. Protons on N, O, S and halogens are free to move, so the names are of the starting forms.", "total_charge": 1, "method": {"search": "A learned potential (OrbMol-v2), with a correction for the solvent that we fitted to DFT, searched at random for the complexes, intermediates and saddles, with protons passing directly or by way of the other molecules. It kept only paths on which the named etchant breaks the named bond, though a water may bind the centre too, and which leave the cluster's other bonds whole. So an attack by another of the molecules, on another bond or on a capping group may be faster. Most of that search ran on a quicker network that we taught to copy the potential, which then refined the lowest. All structures are closed shells, so no path by way of radicals, or of the solid's own electrons and holes, was searched.", "structures_and_vibrations": "B3LYP-D4 in PySCF, in a C-PCM continuum of water with SMD's radii (but at least 2 Å for metals), then converged the lowest candidates, followed each saddle downhill to both its ends by relaxations in short steps, and gave the vibrations, by differences of its forces. Its basis is def2-SVP on H to F, and def2-TZVP on heavier atoms without the main groups' f functions, with diffuse functions on N, chalcogens and halogens. Every structure, vibration and energy here is from DFT or beyond. ", "energies": "Final energies are single points by PySCF, in the def2-TZVPD basis with density fitting, in SMD's continuum of water at 25 °C, with SMD18's radii for Br and I and at least 2 Å for each metal. Elements past Kr have def2's scalar-relativistic core potentials, and there is no other relativity, no spin–orbit coupling and no counterpoise correction. The second continuum is C-PCM, with 1.2 times the van der Waals radii (1.32 Å for H, and at least 2.4 Å for metals) and no surface tensions. The values in a vacuum are on the same structures. There most ions with two or more negative charges don't bind their last electrons, which only the basis holds in. CCSD(T) is a composite estimate of its basis limit in a vacuum, with ωB97M-V's solvation energy added: Hartree–Fock in quadruple zeta, MP2's correlation extrapolated from triple and quadruple zeta (both by PySCF), and Psi4's DLPNO-CCSD(T) less its local MP2 in triple zeta, with its normal cut-offs, but for a tight one on pairs and looser ones on triples. The bases are jun-cc-pV(n+d)Z for H, B to F and Al to Cl, cc-pwCVnZ for the d block, and aug-cc-pwCVnZ less its highest diffuse shell for the heavier p block, with core potentials from Cu on. The d block's outer cores and the heavier p block's d shells are correlated, and other cores are frozen. On 14 small reactions of ours, the local approximation was 0.014 eV (0.6% of their mean size) from canonical CCSD(T) on average, and at most 0.04 eV (3%), and bound every complex a little too weakly.", "charges_and_bond_orders": "Charges, Wiberg's bond orders (both in intrinsic atomic orbitals) and frontier levels are ωB97M-V's in SMD. Atoms are numbered by their lines in that point's own structure, and angles are in degrees.", "free_energies": "A free energy adds to each method's energy the zero-point and thermal terms of a rigid rotor and harmonic oscillator, with Grimme's free-rotor entropy for soft modes, at 1 mol/L. Each state is the lowest arrangement that was found for it, with no symmetry number or entropy of conformers, so values are for one bond. Changes of conformer and of hydrogen bonds, the moves of protons away from an intermediate's centre or within the reactants' and products' complexes, and a metal's uptake of water are all taken to be fast.", "barriers_and_rates": "The barrier is the largest rise in free energy along the path, from the separate reactants, their complex, or any intermediate that is reached before that rise's top. B3LYP-D4, with estimated thermal terms, judges which minima off the path are so reached. But where such a minimum seemed deep enough to raise the barrier, and its way in lay within about 30 kJ/mol of that top, ωB97M-V at 25 °C settles it for all methods. Every method's barrier is along the path that is lowest by ωB97M-V, which needn't be its own lowest. Rates are Eyring's, with no tunnelling or recrossing. The continuum is that of pure water at 25 °C at every temperature, which is a rough stand-in for a hot or concentrated bath, and its own entropy is counted in the energy. Bringing molecules together costs a gas's entropy here, so a barrier from the separate reactants probably grows too fast with temperature, by roughly 15 kJ/mol in 100 K, and these rates give no reliable activation energy."}, "known_errors": "These calculations missed their check against measurements, in every method. On 31 measured rates of molecules in water, ωB97M-V's barriers are 13 kJ/mol (17%) off on average, which is over a hundredfold in rate. It orders 49 of 53 clearly different pairs of molecules' rates rightly, but its differences are about as far off as the measured ones are large. Against 19 etch rates of Si, Ge and their compounds, each taken as one site's barrier, it's 27 kJ/mol (30%) off, and orders only 16 of 21 clear pairs rightly, so it doesn't predict selectivities. Its 22 activation energies are 30 kJ/mol (51%) too low on average. No molecule tested an oxidation, fluoride's attack on Si, or any bond of Si or Ge but Si–O, and nothing tested HfO₂, ZrO₂, a low-k film or any III–V compound but AlN. In our own tests, three new searches in place of the one, with an earlier and less thorough way of following them up, moved 102 barriers by 4 kJ/mol (6%) on average, 13 of them by over 10, and by at most 26. Converging and vibrating the structures again in a triple-zeta basis on every atom moved 21 smaller cases' barriers by 1.2 kJ/mol (1.4%) on average, and by at most 4. The forces leave out the grid's response. Adding it, on a finer grid, moved 34 structures' free energies by 0.3 kJ/mol on average (0.4% of a typical barrier), and by at most 3.", "separate_reactants": {"about": "The zero of every level is the cluster alone at 1 mol/L, and the etchant together with its waters at 1 mol/L, each in the continuum. That leaves out the coming together of HF and H₃O⁺ from a dilute bath, whose free energy is +21 kJ/mol by ωB97M-V at 1 mol/L, from three waters round each.", "cluster": {"centre": "Si2", "centre's_charge": 1.84, "centre's_neighbours": [{"atoms": "Si2–C1", "group": "CH₃, which leaves", "length_ang": 1.834, "bond_order": 0.82, "charge": -0.93}, {"atoms": "Si2–O3", "group": "O(Si)", "length_ang": 1.637, "bond_order": 0.72, "charge": -1.01, "hydrogen_bonds_accepted": 0, "angle_from_the_leaving_atom": 111}, {"atoms": "Si2–O5", "group": "O(Si)", "length_ang": 1.637, "bond_order": 0.72, "charge": -1.01, "hydrogen_bonds_accepted": 0, "angle_from_the_leaving_atom": 111}, {"atoms": "Si2–O7", "group": "O(Si)", "length_ang": 1.637, "bond_order": 0.72, "charge": -1.01, "hydrogen_bonds_accepted": 0, "angle_from_the_leaving_atom": 111}], "highest_filled_eV": -10.901, "lowest_empty_eV": 0.839}, "etchant_with_its_waters": {"molecules": "HF + H₃O⁺ + 3 H₂O", "highest_filled_eV": -12.274, "imaginary_modes_counted_as_real_per_cm": ["30i"]}}, "mechanism": "associative: the centre takes a new group, and the bond breaks afterwards", "lowest_path_found": [{"point": "the reactants' complex", "molecules": "Si₄CH₁₂O₃ + F⁻ + 2 H₃O⁺ + 2 H₂O", "free_energy_at_25_C_kJ_per_mol": {"ωB97M-V": 35.8, "PBE0-D3(BJ)": 31.3, "r²SCAN-D4": 33.5, "LC-ωPBE-D3(BJ)": 34.4, "ωB97M-V in C-PCM": 40.4}, "energy_without_thermal_terms_by_ωB97M-V_kJ_per_mol": -31.0, "centre": "Si3", "centre's_charge": 1.83, "centre's_neighbours": [{"atoms": "Si3–C8", "group": "CH₃, which leaves", "length_ang": 1.83, "bond_order": 0.83, "charge": -0.93}, {"atoms": "Si3–O2", "group": "O(Si)", "length_ang": 1.651, "bond_order": 0.7, "charge": -0.99, "hydrogen_bonds_accepted": 1, "angle_from_the_leaving_atom": 110}, {"atoms": "Si3–O4", "group": "O(Si)", "length_ang": 1.622, "bond_order": 0.75, "charge": -1.0, "hydrogen_bonds_accepted": 0, "angle_from_the_leaving_atom": 115}, {"atoms": "Si3–O6", "group": "O(Si)", "length_ang": 1.657, "bond_order": 0.69, "charge": -0.99, "hydrogen_bonds_accepted": 1, "angle_from_the_leaving_atom": 111}], "imaginary_modes_counted_as_real_per_cm": ["18i"]}, {"point": "saddle 1", "what": "Between the two ends of its descents, Si3–F9 forms and H31 moves from F9 to O11.", "unstable_mode_per_cm": "132i", "that_mode_mostly_changes": ["Si3–F9"], "free_energy_at_25_C_kJ_per_mol": {"ωB97M-V": 89.6, "PBE0-D3(BJ)": 99.6, "LC-ωPBE-D3(BJ)": 96.7, "ωB97M-V in C-PCM": 108.3}, "energy_without_thermal_terms_by_ωB97M-V_kJ_per_mol": 8.9, "centre": "Si3", "centre's_charge": 1.79, "centre's_neighbours": [{"atoms": "Si3–C8", "group": "CH₃, which leaves", "length_ang": 1.855, "bond_order": 0.81, "charge": -0.91}, {"atoms": "Si3–O2", "group": "O(Si)", "length_ang": 1.696, "bond_order": 0.63, "charge": -0.96, "hydrogen_bonds_accepted": 1, "angle_from_the_leaving_atom": 119}, {"atoms": "Si3–O4", "group": "O(Si)", "length_ang": 1.649, "bond_order": 0.72, "charge": -1.0, "hydrogen_bonds_accepted": 0, "angle_from_the_leaving_atom": 121}, {"atoms": "Si3–O6", "group": "O(Si)", "length_ang": 1.699, "bond_order": 0.62, "charge": -1.03, "hydrogen_bonds_accepted": 0, "angle_from_the_leaving_atom": 101}, {"atoms": "Si3–F9", "group": "F", "length_ang": 2.12, "bond_order": 0.23, "charge": -0.61, "hydrogen_bonds_accepted": 1, "angle_from_the_leaving_atom": 83}]}, {"point": "intermediate 1", "what": "an adduct", "molecules": "Si₄CH₁₂O₃F⁻ + 2 H₃O⁺ + 2 H₂O", "free_energy_at_25_C_kJ_per_mol": {"ωB97M-V": 79.9, "PBE0-D3(BJ)": 86.8, "r²SCAN-D4": 79.2, "LC-ωPBE-D3(BJ)": 84.0, "ωB97M-V in C-PCM": 92.3}, "energy_without_thermal_terms_by_ωB97M-V_kJ_per_mol": 5.6, "centre": "Si3", "centre's_charge": 1.79, "centre's_neighbours": [{"atoms": "Si3–C8", "group": "CH₃, which leaves", "length_ang": 1.86, "bond_order": 0.8, "charge": -0.91}, {"atoms": "Si3–O2", "group": "O(Si)", "length_ang": 1.798, "bond_order": 0.49, "charge": -0.97, "hydrogen_bonds_accepted": 1, "angle_from_the_leaving_atom": 94}, {"atoms": "Si3–O4", "group": "O(Si)", "length_ang": 1.659, "bond_order": 0.69, "charge": -1.0, "hydrogen_bonds_accepted": 0, "angle_from_the_leaving_atom": 123}, {"atoms": "Si3–O6", "group": "O(Si)", "length_ang": 1.655, "bond_order": 0.7, "charge": -1.0, "hydrogen_bonds_accepted": 0, "angle_from_the_leaving_atom": 119}, {"atoms": "Si3–F9", "group": "F", "length_ang": 1.915, "bond_order": 0.34, "charge": -0.58, "hydrogen_bonds_accepted": 1, "angle_from_the_leaving_atom": 90}]}, {"point": "saddle 2", "what": "Between the two ends of its descents, Si3–C8 breaks and H31 moves from O11 to C8.", "unstable_mode_per_cm": "1256i", "that_mode_mostly_changes": ["O11–H31", "C8–H31"], "free_energy_at_25_C_kJ_per_mol": {"ωB97M-V": 174.1, "PBE0-D3(BJ)": 176.6, "r²SCAN-D4": 164.0, "LC-ωPBE-D3(BJ)": 178.3, "ωB97M-V in C-PCM": 183.7}, "energy_without_thermal_terms_by_ωB97M-V_kJ_per_mol": 103.3, "centre": "Si3", "centre's_charge": 1.86, "centre's_neighbours": [{"atoms": "Si3–C8", "group": "CH₄, which leaves", "length_ang": 2.035, "bond_order": 0.47, "charge": -0.88}, {"atoms": "Si3–O2", "group": "O(Si)", "length_ang": 1.691, "bond_order": 0.65, "charge": -0.96, "hydrogen_bonds_accepted": 1, "angle_from_the_leaving_atom": 127}, {"atoms": "Si3–O4", "group": "O(Si)", "length_ang": 1.662, "bond_order": 0.69, "charge": -1.0, "hydrogen_bonds_accepted": 0, "angle_from_the_leaving_atom": 116}, {"atoms": "Si3–O6", "group": "O(Si)", "length_ang": 1.709, "bond_order": 0.59, "charge": -1.03, "hydrogen_bonds_accepted": 0, "angle_from_the_leaving_atom": 88}, {"atoms": "Si3–F9", "group": "F", "length_ang": 1.705, "bond_order": 0.5, "charge": -0.62, "hydrogen_bonds_accepted": 0, "angle_from_the_leaving_atom": 85}], "other_changing_bonds": [{"atoms": "C8–H31", "length_ang": 1.352, "bond_order": 0.42}, {"atoms": "O11–H31", "length_ang": 1.291, "bond_order": 0.35}], "other_imaginary_modes_counted_as_real_per_cm": ["33i"]}, {"point": "the products' complex", "molecules": "Si₄H₉O₃F + CH₄ + H₃O⁺ + 3 H₂O", "free_energy_at_25_C_kJ_per_mol": {"ωB97M-V": -76.2, "PBE0-D3(BJ)": -63.2, "r²SCAN-D4": -71.5, "LC-ωPBE-D3(BJ)": -68.8, "ωB97M-V in C-PCM": -76.6}, "energy_without_thermal_terms_by_ωB97M-V_kJ_per_mol": -133.1, "centre": "Si3", "centre's_charge": 2.0, "centre's_neighbours": [{"atoms": "Si3–C8", "group": "CH₄, which leaves", "length_ang": 3.731, "bond_order": 0, "charge": -0.67}, {"atoms": "Si3–O2", "group": "O(Si)", "length_ang": 1.617, "bond_order": 0.73, "charge": -1.01, "hydrogen_bonds_accepted": 1}, {"atoms": "Si3–O4", "group": "O(Si)", "length_ang": 1.596, "bond_order": 0.77, "charge": -1.01, "hydrogen_bonds_accepted": 0}, {"atoms": "Si3–O6", "group": "O(Si)", "length_ang": 1.599, "bond_order": 0.77, "charge": -1.01, "hydrogen_bonds_accepted": 0}, {"atoms": "Si3–F9", "group": "F", "length_ang": 1.612, "bond_order": 0.62, "charge": -0.57, "hydrogen_bonds_accepted": 1}], "imaginary_modes_counted_as_real_per_cm": ["18i"]}], "barrier": {"at_25_C_kJ_per_mol": {"ωB97M-V": 174.1, "PBE0-D3(BJ)": 176.6, "r²SCAN-D4": 164.0, "LC-ωPBE-D3(BJ)": 178.3, "ωB97M-V in C-PCM": 183.7}, "range_over_the_methods_kJ_per_mol": 19.7, "that_range_as_percent_of_ωB97M-V's_barrier": 11, "by_ωB97M-V_it_runs": "from the separate reactants to saddle 2", "its_parts_by_ωB97M-V_kJ_per_mol": {"energy_in_a_vacuum": 96.1, "the_continuum": 7.2, "zero_point_energy": 9.1, "thermal_enthalpy": -2.0, "minus_T_times_entropy": 63.7}, "the_same_rise_by_the_structures'_B3LYP-D4_kJ_per_mol": 197.5}, "rates": [{"celsius": 25, "barrier_by_ωB97M-V_kJ_per_mol": 174.1, "log10_of_the_rate_per_second_with_1_mol_per_L_of_etchant_with_its_parts_together": {"ωB97M-V": -17.7, "PBE0-D3(BJ)": -18.2, "r²SCAN-D4": -15.9, "LC-ωPBE-D3(BJ)": -18.5, "ωB97M-V in C-PCM": -19.4}}, {"celsius": 80, "barrier_by_ωB97M-V_kJ_per_mol": 185.5, "log10_of_the_rate_per_second_with_1_mol_per_L_of_etchant_with_its_parts_together": {"ωB97M-V": -14.6, "PBE0-D3(BJ)": -14.9, "r²SCAN-D4": -13.1, "LC-ωPBE-D3(BJ)": -15.2, "ωB97M-V in C-PCM": -16.0}}], "net_reaction": {"about": "That bond's reaction with the neutral reagent, between separate molecules in the continuum with no explicit water, each at 1 mol/L but for water, which is pure. Against eight measured equilibria, ωB97M-V's net reactions are 28 kJ/mol (109%) too favourable for the four in which HF replaces a borate's OH, and 6 (47%) off on average for the rest. Against the NBS tables (Wagman et al., J. Phys. Chem. Ref. Data 11, Suppl. 2, 1982), ωB97M-V in SMD hydrates a lone HF 14 kJ/mol (43%) too weakly, and a water 4 kJ/mol (16%) too strongly, which by itself makes the side with HF too high.", "smiles": "C[Si](O[SiH3])(O[SiH3])O[SiH3] + F >> C + F[Si](O[SiH3])(O[SiH3])O[SiH3]", "free_energy_at_25_C_kJ_per_mol": {"ωB97M-V": -127.2, "PBE0-D3(BJ)": -119.4, "r²SCAN-D4": -133.6, "LC-ωPBE-D3(BJ)": -120.0, "CCSD(T)": -130.6, "ωB97M-V in C-PCM": -133.4}, "energy_without_thermal_terms_by_ωB97M-V_kJ_per_mol": -124.4}, "other_saddles_or_held_points": {"about": "These are the structures' own B3LYP-D4 energies, with no thermal terms, above the reactants' complex. None is on the paths above.", "list": [{"between": ["the reactants' complex", "a side reaction's product"], "is_a_saddle": true, "energy_kJ_per_mol": 57.3, "changing_bonds_ang": ["Si–F 2.11", "O–H 1.48", "F–H 1.32", "O–H 1.05", "O–H 1.07", "O–H 1.04", "O–H 1.50"]}, {"between": ["intermediate 1", "an adduct"], "is_a_saddle": true, "energy_kJ_per_mol": 60.2, "changing_bonds_ang": ["O–H 1.29", "O–H 1.14"]}, {"between": ["the products' complex", "a side reaction's product"], "is_a_saddle": true, "energy_kJ_per_mol": 165.7, "changing_bonds_ang": ["Si–C 2.03", "O–H 1.50", "C–H 1.33", "O–H 1.04", "O–H 1.32"]}]}, "starts_in_the_search": 8002, "series": ["Si–CH₃, with OH or OSiH₃ on the centre, in which what changes is the number of OSiH₃ groups on the centre", "Si(OSiH₃)₃–CH₃ with each etchant"], "structures_ang": {"the separate cluster": ["C -0.436 2.514 -1.015", "Si -0.142 0.832 -0.345", "O -1.552 0.116 0.077", "Si -2.288 -0.923 1.121", "O 0.814 0.897 0.982", "Si 1.932 0.108 1.898", "O 0.594 -0.116 -1.459", "Si 0.783 -1.652 -2.021", "H 0.515 2.979 -1.320", "H -0.908 3.155 -0.255", "H -1.099 2.469 -1.893", "H -1.984 -0.538 2.520", "H -1.806 -2.304 0.877", "H -3.748 -0.852 0.884", "H 2.375 1.025 2.972", "H 1.325 -1.108 2.493", "H 3.090 -0.284 1.059", "H -0.543 -2.267 -2.273", "H 1.557 -1.586 -3.281", "H 1.519 -2.465 -1.022"], "the reactants' complex": ["Si -2.068 1.144 -0.170", "O -1.018 -0.123 0.136", "Si -0.226 -1.191 -0.842", "O -1.176 -1.522 -2.115", "Si -2.179 -2.470 -3.015", "O 1.084 -0.380 -1.453", "Si 1.593 -0.037 -3.009", "C 0.294 -2.655 0.125", "F 2.169 -0.508 2.529", "O 2.421 0.906 0.535", "O -0.424 2.328 3.366", "O -0.165 -0.231 2.766", "O 0.932 2.892 1.018", "H -1.490 2.018 -1.215", "H -3.364 0.596 -0.629", "H -2.236 1.875 1.101", "H -3.562 -1.953 -2.897", "H -1.734 -2.407 -4.426", "H -2.118 -3.867 -2.524", "H 1.745 -1.299 -3.766", "H 0.603 0.840 -3.673", "H 2.892 0.654 -2.874", "H 0.824 -3.371 -0.523", "H -0.581 -3.160 0.565", "H 0.971 -2.356 0.939", "H 0.950 -0.388 2.676", "H 1.828 1.740 0.733", "H 1.990 0.420 -0.217", "H 2.368 0.291 1.372", "H -0.029 2.621 4.204", "H -1.341 2.647 3.384", "H -0.532 -0.263 1.848", "H -0.301 0.718 3.070", "H 0.460 2.767 1.875", "H 1.420 3.725 1.103"], "saddle 1": ["Si -0.840 -2.305 -0.510", "O -0.111 -0.809 -0.316", "Si 0.850 -0.328 0.995", "O 2.375 0.138 0.576", "Si 3.127 1.441 -0.094", "O 1.229 -1.905 1.499", "Si 2.542 -2.881 1.421", "C 0.027 0.334 2.520", "F 0.365 1.581 0.212", "O -2.091 1.889 -2.792", "O 0.009 0.435 -2.551", "O -3.328 0.017 0.747", "O -1.962 2.050 -0.109", "H -1.582 -2.680 0.712", "H 0.155 -3.345 -0.853", "H -1.776 -2.132 -1.644", "H 4.571 1.099 -0.139", "H 2.667 1.686 -1.483", "H 2.961 2.666 0.722", "H 2.134 -4.231 1.880", "H 3.068 -2.988 0.036", "H 3.632 -2.387 2.301", "H -1.012 0.631 2.313", "H 0.556 1.233 2.871", "H 0.026 -0.412 3.327", "H -0.918 1.842 0.046", "H -2.852 1.419 -3.175", "H -1.990 2.704 -3.314", "H -0.818 1.029 -2.693", "H -0.033 0.012 -1.611", "H 0.803 1.001 -2.596", "H -2.938 -0.376 1.545", "H -4.238 0.242 0.997", "H -2.106 2.064 -1.094", "H -2.502 1.267 0.254"], "intermediate 1": ["Si 0.060 2.107 2.668", "O -0.282 0.876 1.612", "Si 0.825 0.172 0.382", "O 2.032 1.201 0.871", "Si 3.545 1.640 0.401", "O -0.121 0.629 -0.896", "Si -1.037 1.878 -1.429", "C 0.665 -1.563 1.034", "F 2.071 -0.450 -0.932", "O -3.003 -1.001 -0.724", "O -2.551 -0.147 1.601", "O 1.036 -1.623 -2.794", "O -1.039 -2.710 -1.745", "H 1.151 1.752 3.605", "H -1.185 2.320 3.450", "H 0.392 3.368 1.964", "H 3.978 2.719 1.323", "H 4.500 0.510 0.509", "H 3.552 2.165 -0.985", "H -2.135 2.201 -0.486", "H -0.194 3.090 -1.601", "H -1.613 1.496 -2.740", "H -0.392 -1.797 1.231", "H 1.192 -1.628 2.000", "H 1.078 -2.328 0.364", "H -2.295 -1.592 -1.073", "H -1.484 -3.330 -2.348", "H -3.819 -1.524 -0.758", "H 1.515 -1.118 -2.006", "H -3.212 0.543 1.791", "H -2.745 -0.513 0.636", "H -1.586 0.308 1.617", "H 1.639 -2.307 -3.138", "H 0.205 -2.093 -2.410", "H -0.743 -3.253 -0.994"], "saddle 2": ["Si -2.541 -1.132 0.432", "O -1.131 -0.232 0.394", "Si 0.413 -0.769 -0.034", "O 1.369 -1.335 1.201", "Si 2.404 -0.655 2.287", "O -0.174 -2.314 -0.469", "Si 0.255 -3.854 -0.113", "C 1.282 -0.669 -1.872", "F 1.001 0.821 0.152", "O 0.199 3.148 2.578", "O -0.966 0.515 -2.482", "O -0.908 3.080 -1.641", "O -1.437 2.300 0.801", "H -3.563 -0.192 0.951", "H -2.942 -1.586 -0.916", "H -2.424 -2.278 1.359", "H 2.853 -1.736 3.196", "H 1.727 0.399 3.086", "H 3.584 -0.068 1.606", "H -0.586 -4.755 -0.939", "H 0.030 -4.178 1.318", "H 1.684 -4.103 -0.437", "H 2.078 -1.125 -1.246", "H 1.081 -1.426 -2.641", "H 1.774 0.227 -2.276", "H -1.228 2.705 -0.100", "H 0.745 2.411 2.900", "H 0.834 3.793 2.225", "H -0.944 1.482 -2.236", "H -0.897 0.475 -3.451", "H 0.073 -0.079 -1.997", "H -0.761 2.651 1.493", "H -0.043 3.505 -1.767", "H -1.554 3.678 -2.053", "H -1.288 1.298 0.689"], "the products' complex": ["Si 2.537 -1.119 -0.946", "O 1.126 -0.397 -0.431", "Si 0.472 0.988 0.086", "O -1.093 0.784 0.325", "Si -2.711 1.088 0.198", "O 0.818 2.227 -0.864", "Si 1.063 3.104 -2.241", "C -0.868 -0.157 -3.203", "F 1.141 1.309 1.516", "O -0.364 -1.997 2.576", "O 2.095 -1.226 2.662", "O -1.799 -0.020 3.391", "O -0.931 -2.420 0.107", "H 2.673 -0.906 -2.403", "H 2.422 -2.560 -0.640", "H 3.684 -0.514 -0.232", "H -3.112 2.023 1.272", "H -3.431 -0.196 0.333", "H -2.988 1.694 -1.124", "H 1.797 4.333 -1.866", "H -0.248 3.450 -2.834", "H 1.860 2.300 -3.194", "H -1.281 0.823 -2.922", "H 0.222 -0.078 -3.322", "H -1.319 -0.482 -4.151", "H -1.288 0.806 3.379", "H -0.599 -2.192 1.596", "H 0.615 -1.705 2.619", "H -0.936 -1.213 2.900", "H 2.519 -1.385 3.520", "H 2.102 -0.260 2.547", "H -0.656 -3.298 -0.201", "H -2.083 -0.128 4.313", "H -0.343 -1.791 -0.350", "H -1.097 -0.888 -2.415"]}, "run_times": ["search by a learned potential (OrbMol-v2) plus a model of solvation (35 atoms): 837 s on 32 vCPUs (AMD EPYC).", "convergence of saddles, with the descents to their ends, by B3LYP-D4 in C-PCM water, in PySCF, 5 runs (35 atoms): 1,040 to 2,906 s each on 16 vCPUs (AMD EPYC, Intel Xeon).", "relaxation of the lowest candidates by B3LYP-D4 in C-PCM water, in PySCF, 3 runs (35 atoms): 770 to 994 s each on 16 vCPUs (AMD EPYC, Intel Xeon).", "vibrations by B3LYP-D4 in C-PCM water, in PySCF, 5 runs (35 atoms): 1,116 to 1,330 s each on 32 vCPUs (AMD EPYC, Intel Xeon).", "search by a learned potential (OrbMol-v2) plus a model of solvation, 3 runs (15 to 20 atoms): 192 to 392 s each on 16 vCPUs (AMD EPYC).", "relaxation of the lowest candidates by B3LYP-D4 in C-PCM water, in PySCF, 2 runs (17 to 20 atoms): 205 to 213 s each on 8 vCPUs (AMD EPYC).", "vibrations by B3LYP-D4 in C-PCM water, in PySCF, 2 runs (17 to 20 atoms): 227 to 328 s each on 16 vCPUs (AMD EPYC).", "relaxation of the lowest candidates by B3LYP-D4 in C-PCM water, in PySCF, 3 runs (2 to 15 atoms): 12 to 165 s each on 4 vCPUs (AMD EPYC, Intel Xeon).", "vibrations by B3LYP-D4 in C-PCM water, in PySCF, 3 runs (2 to 15 atoms): 7 to 311 s each on 4 vCPUs (AMD EPYC).", "search by a learned potential (OrbMol-v2) plus a model of solvation, 2 runs (2 to 5 atoms): 11 to 12 s each on 4 vCPUs (AMD EPYC).", "def2-TZVPD single points in PySCF, in four functionals in SMD water, and in ωB97M-V also in C-PCM and a vacuum, 5 runs (35 atoms): 779 to 1,021 s each on 8 vCPUs (AMD EPYC, Intel Xeon).", "def2-TZVPD single points in PySCF, in four functionals in SMD water, and in ωB97M-V also in C-PCM and a vacuum, 5 runs (2 to 20 atoms): 11 to 327 s each on 4 vCPUs (AMD EPYC)."]}